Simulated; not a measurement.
{"formula": "TmAgTe2", "space_group": "P-42_1m", "property": "band gap under pressure", "method": {"name": "r²SCAN+rVV10, from cells of slightly less and more volume with the shape and atoms relaxed, at 0 K", "program": "our DFT code", "known_error": "In our tests of r²SCAN on nine mostly stiff crystals without moments, the gap's dE/d ln V was on average 1.0 eV from the measured one and its dE/dP 7 meV per GPa, though a soft crystal's error per GPa can be many times that; none of those tests used our PAW files with 4f in the core."}, "notes": ["With 4f held in the core, the band edges are those of the other electrons, and the real crystal may have a 4f level between them.", "The slopes leave out spin–orbit coupling, which can change them.", "The remaining notes are on the crystal's structure and ground state.", "Tm is calculated as trivalent, with its 4f electrons held in the core, so their moment and levels are left out. Its PAW file is pslibrary's, regenerated with an added f projector that was set by agreement with VASP.", "Tm's empty 4f level may really lie below the conduction band, and narrow the gap.", "r²SCAN+rVV10 puts Cu's and Ag's filled d levels too high, so such a compound's gap is typically 0.6 to 1.1 eV too narrow, and can close.", "The ground state's values with spin–orbit coupling are our DFT code's without it, plus the changes that VASP finds in r²SCAN, since our DFT code can't add it with our PAW files that hold 4f electrons in the core."], "caution": "Some of these results are doubtful; see the notes after them.", "structure": {"cell": {"a": 7.041, "c": 4.57}, "sites": [["Ag", "2a", 0, 0, 0], ["Tm", "2c", 0, 0.5, 0.1973], ["Te", "4e", 0.2023, 0.7023, 0.7096]], "relaxed_in": "r²SCAN+rVV10", "starting_structure": "a calculated one from the Materials Project"}, "values": {"gap_slope_with_pressure_meV_per_GPa": -22.2, "gap_slope_with_log_volume_eV": 1.12, "least_direct_gap_slope_with_log_volume_eV": 0.75, "hydrostatic_bulk_modulus_GPa": 50.5}, "ground_state": {"method": "r²SCAN+rVV10", "program": "our DFT code", "energy_above_hull_meV_per_atom": 0, "band_gap_eV": 1.04, "band_gap_with_spin_orbit_eV": 0.98, "magnetic_order_without_4f_moments": "none"}, "notes_on_the_results": {"notes": ["With 2% less and more volume (steps of 0.02 in ln V), and the shape and atoms relaxed, the pressure changes by +1.05 and −0.97 GPa, which is a bulk modulus of 50.5 GPa. Each 1% of volume changes a by 0.33% and c by 0.34%.", "The r²SCAN+rVV10 gap changes by −24 meV when squeezed and by +21 meV when stretched, so dE/d ln V is 1.12 eV and dE/dP is −22.2 meV per GPa.", "The least direct gap changes by −18 meV when squeezed and by +12 meV when stretched, so its dE/d ln V is 0.75 eV and its dE/dP is −14.8 meV per GPa.", "A slope of under 1 eV in the volume is within the method's error, so even its sign is unsure."]}, "run_times": {"this_property": ["Our DFT code, r²SCAN+rVV10 relaxation in a fixed cell, 5 runs (8 atoms, 160 k-points): from 11 s (1 step) to 24 s (4 steps) on 16 vCPUs (AMD EPYC), summing to 74 s.", "Our DFT code, r²SCAN+rVV10 single point with band energies, 3 runs (8 atoms, 48 k-points): from 16 s (bands at 29 k-points) to 19 s (bands at 38 k-points) on 4 vCPUs (AMD EPYC), summing to 52 s.", "Together these used 23 vCPU-minutes."]}}